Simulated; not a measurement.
{"formula": "C10H8I3InO2", "space_group": "P-1", "property": "electric field gradients and quadrupole couplings", "method": {"name": "r²SCAN+rVV10", "program": "dft", "known_error": "In our tests on 74 crystals, 83 quadrupole couplings of various elements lay typically 10% from the measured ones, and within 25% four times in five, though small ones can be far off."}, "notes": ["The gradients are for atoms at rest. Vzz is the tensor's principal value of largest size. A coupling is the size of eQVzz/h, for the isotope's tabulated quadrupole moment Q (Stone, IAEA, INDC(NDS)-0833, 2021). A site's number counts its element's sites in the structure's order.", "Spin–orbit coupling is left out, which can move the gradients at and beside In and I. In our tests it moved some heavy elements' by next to nothing, and Bi's in Bi₂Se₃ by over half.", "Our tests had no ²H. Where water or a CH₃, NH₃ or NH₄ group turns, a measured coupling is an average, and can be far smaller.", "The remaining notes are on the crystal's structure and ground state.", "In a crystal of molecules, the gap in r²SCAN+rVV10 was typically 35 to 45% narrower than by G₀W₀ in our tests.", "With spin–orbit coupling a gap in r²SCAN+rVV10 is usually too narrow, so it needn't be nearer the real one than the gap without."], "caution": "Some of these results are doubtful; see the notes after them.", "structure": {"cell": {"a": 7.143, "b": 10.695, "c": 10.956, "alpha": 69.86, "beta": 74.16, "gamma": 78.38}, "sites": [["In", "2i", 0.0775, 0.2704, 0.2987], ["H", "2i", 0.1199, 0.2685, 0.0271], ["H", "2i", 0.1189, 0.219, 0.8259], ["H", "2i", 0.2311, 0.9901, 0.8048], ["H", "2i", 0.3222, -0.0116, 0.4386], ["H", "2i", 0.3449, 0.8083, 0.9905], ["H", "2i", 0.3537, 0.6104, 0.421], ["H", "2i", 0.3949, 0.3597, 0.6458], ["H", "2i", 0.4901, 0.4779, 0.6899], ["C", "2i", 0.1689, 0.1675, 0.021], ["C", "2i", 0.1698, 0.1393, 0.907], ["C", "2i", 0.234, 0.0904, 0.2492], ["C", "2i", 0.2318, 0.0668, 0.1282], ["C", "2i", 0.2327, 0.0104, 0.8949], ["C", "2i", 0.2962, 0.9366, 0.1145], ["C", "2i", 0.3083, 0.9896, 0.3424], ["C", "2i", 0.2956, 0.9086, 0.9983], ["C", "2i", 0.3654, 0.837, 0.2222], ["C", "2i", 0.4774, 0.6145, 0.336], ["O", "2i", 0.3789, 0.8638, 0.3268], ["O", "2i", 0.4222, 0.7158, 0.2189], ["I", "2i", 0.1017, 0.2464, 0.5524], ["I", "2i", 0.1886, 0.5085, 0.1277], ["I", "2i", 0.3046, 0.7463, 0.6994]], "relaxed_in": "r²SCAN+rVV10", "starting_structure": "a measured one from the Crystallography Open Database"}, "values": {"sites": {"In": {"Vzz_1e21_V_per_m2": -15.2, "asymmetry": 0.21, "isotope": "115In", "quadrupole_coupling_size_MHz": 284, "highest_NQR_line_MHz": 47.1}, "H1": {"Vzz_1e21_V_per_m2": 2.78, "asymmetry": 0.08, "isotope": "2H", "quadrupole_coupling_size_MHz": 0.192, "highest_NQR_line_MHz": 0.148}, "H2": {"Vzz_1e21_V_per_m2": 2.8, "asymmetry": 0.04, "isotope": "2H", "quadrupole_coupling_size_MHz": 0.193, "highest_NQR_line_MHz": 0.147}, "H3": {"Vzz_1e21_V_per_m2": 2.78, "asymmetry": 0.05, "isotope": "2H", "quadrupole_coupling_size_MHz": 0.192, "highest_NQR_line_MHz": 0.147}, "H4": {"Vzz_1e21_V_per_m2": 2.78, "asymmetry": 0.12, "isotope": "2H", "quadrupole_coupling_size_MHz": 0.192, "highest_NQR_line_MHz": 0.15}, "H5": {"Vzz_1e21_V_per_m2": 2.8, "asymmetry": 0.05, "isotope": "2H", "quadrupole_coupling_size_MHz": 0.194, "highest_NQR_line_MHz": 0.148}, "H6": {"Vzz_1e21_V_per_m2": 2.69, "asymmetry": 0.12, "isotope": "2H", "quadrupole_coupling_size_MHz": 0.186, "highest_NQR_line_MHz": 0.145}, "H7": {"Vzz_1e21_V_per_m2": 2.69, "asymmetry": 0.12, "isotope": "2H", "quadrupole_coupling_size_MHz": 0.186, "highest_NQR_line_MHz": 0.145}, "H8": {"Vzz_1e21_V_per_m2": 2.7, "asymmetry": 0.11, "isotope": "2H", "quadrupole_coupling_size_MHz": 0.187, "highest_NQR_line_MHz": 0.145}, "C1": {"Vzz_1e21_V_per_m2": 3.06, "asymmetry": 0.19}, "C2": {"Vzz_1e21_V_per_m2": 3.89, "asymmetry": 0.06}, "C3": {"Vzz_1e21_V_per_m2": 3.2, "asymmetry": 0.48}, "C4": {"Vzz_1e21_V_per_m2": 3.34, "asymmetry": 0.29}, "C5": {"Vzz_1e21_V_per_m2": 3.28, "asymmetry": 0.1}, "C6": {"Vzz_1e21_V_per_m2": -1.62, "asymmetry": 0.91}, "C7": {"Vzz_1e21_V_per_m2": -4.71, "asymmetry": 0.67}, "C8": {"Vzz_1e21_V_per_m2": 3.43, "asymmetry": 0.31}, "C9": {"Vzz_1e21_V_per_m2": -3.21, "asymmetry": 0.33}, "C10": {"Vzz_1e21_V_per_m2": 6.15, "asymmetry": 0.12}, "O1": {"Vzz_1e21_V_per_m2": 14.0, "asymmetry": 0.23, "isotope": "17O", "quadrupole_coupling_size_MHz": 8.67, "highest_NQR_line_MHz": 2.57}, "O2": {"Vzz_1e21_V_per_m2": 15.6, "asymmetry": 0.24, "isotope": "17O", "quadrupole_coupling_size_MHz": 9.63, "highest_NQR_line_MHz": 2.86}, "I1": {"Vzz_1e21_V_per_m2": 49.5, "asymmetry": 0.03, "Vzz_axis": "along its bonds to H and In", "isotope": "127I", "quadrupole_coupling_size_MHz": 823, "highest_NQR_line_MHz": 247}, "I2": {"Vzz_1e21_V_per_m2": 57.6, "asymmetry": 0.07, "Vzz_axis": "towards a neighbouring In", "isotope": "127I", "quadrupole_coupling_size_MHz": 958, "highest_NQR_line_MHz": 287}, "I3": {"Vzz_1e21_V_per_m2": 50.3, "asymmetry": 0.04, "Vzz_axis": "towards a neighbouring In", "isotope": "127I", "quadrupole_coupling_size_MHz": 837, "highest_NQR_line_MHz": 251}}}, "ground_state": {"method": "r²SCAN+rVV10", "program": "dft", "energy_above_hull_meV_per_atom": 225, "magnetic_order": "none"}, "notes_on_the_results": {"notes": ["By Löwdin's projections, I1's p orbital along the axis of Vzz holds 1.55 electrons, and the two across it 1.92 each on average; I2's p orbital along the axis of Vzz holds 1.51 electrons, and the two across it 1.92 each on average; I3's p orbital along the axis of Vzz holds 1.55 electrons, and the two across it 1.92 each on average. These counts move charge from anions to cations, so they compare only between sites with like neighbours, and to about 0.03 electron. In our tests such counts followed large changes of a gradient, but not always those of about 10%.", "Where the asymmetry is near 1, Vzz's sign and axis say little."]}, "run_times": {"this_property": ["r²SCAN+rVV10 single point with electric field gradients (48 atoms, 60 k-points): 46 s on 16 vCPUs (Intel Xeon).", "r²SCAN+rVV10 single point (48 atoms, 60 k-points): 69 s on 16 vCPUs (Intel Xeon).", "Together these used 31 vCPU-minutes."]}}